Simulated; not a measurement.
{"formula": "B3AsO6", "space_group": "C2", "property": "shifts of the vibrations at Γ with pressure", "method": {"name": "harmonic modes at Γ, from force constants by perturbation theory in r²SCAN, in cells with 2% less and more volume, with the shape and atoms relaxed", "program": "The DFT code, with our own scripts for the modes and their slopes", "known_error": "In our tests on 14 insulators without moments, half of 62 measured slopes, all under 10 cm⁻¹ per GPa, were met within 0.4, and nine in ten within 1.1."}, "notes": ["A Grüneisen parameter is −d ln ν/d ln V, and a slope is that times the frequency over the bulk modulus, both at zero pressure and 0 K.", "In our tests, two codes' Grüneisen parameters differed by up to 0.15 for lines above 170 cm⁻¹, and mostly by up to 0.4 for those from 90 to 150, and none under 90 was compared. For a line near 90 cm⁻¹ that pressure softens fast, they were −5.9 and −4.4.", "Polar modes are taken at their transverse frequencies.", "The cell's angles change too, so the axes' changes needn't add up to the volume's.", "The remaining notes are on the crystal's structure and ground state.", "The gap in r²SCAN is typically 20 to 30% too narrow, by our tests."], "values": {"highest_mode_slope_cm-1_per_GPa": 4.5, "highest_mode_gruneisen_parameter": 0.12, "least_gruneisen_parameter_of_modes_from_50_cm-1": -0.61, "modes": [{"frequency_cm-1": 102, "symmetry": "B", "allowed_in": "Raman and infrared", "gruneisen_parameter": 1.4, "slope_cm-1_per_GPa": 3.5, "kinetic_energy_and_motion": "As 55%, O 36%"}, {"frequency_cm-1": 126, "symmetry": "B", "allowed_in": "Raman and infrared", "gruneisen_parameter": 2.6, "slope_cm-1_per_GPa": 7.9, "kinetic_energy_and_motion": "O 92%"}, {"frequency_cm-1": 207, "symmetry": "A", "allowed_in": "Raman and infrared", "gruneisen_parameter": -0.61, "slope_cm-1_per_GPa": -3.1, "kinetic_energy_and_motion": "O 81%"}, {"frequency_cm-1": 223, "symmetry": "B", "allowed_in": "Raman and infrared", "gruneisen_parameter": 0.61, "slope_cm-1_per_GPa": 3.3, "kinetic_energy_and_motion": "O 60%, As 33%"}, {"frequency_cm-1": 234, "symmetry": "B", "allowed_in": "Raman and infrared", "gruneisen_parameter": 0.26, "slope_cm-1_per_GPa": 1.5, "kinetic_energy_and_motion": "O 87%"}, {"frequency_cm-1": 280, "symmetry": "A", "allowed_in": "Raman and infrared", "gruneisen_parameter": 0.76, "slope_cm-1_per_GPa": 5.2, "kinetic_energy_and_motion": "O 87%"}, {"frequency_cm-1": 310, "symmetry": "A", "allowed_in": "Raman and infrared", "gruneisen_parameter": 0.03, "slope_cm-1_per_GPa": 0.2, "kinetic_energy_and_motion": "O 60%, As 30%"}, {"frequency_cm-1": 332, "symmetry": "B", "allowed_in": "Raman and infrared", "gruneisen_parameter": 0.91, "slope_cm-1_per_GPa": 7.4, "kinetic_energy_and_motion": "O 79%, B 15%"}, {"frequency_cm-1": 388, "symmetry": "A", "allowed_in": "Raman and infrared", "gruneisen_parameter": 0.33, "slope_cm-1_per_GPa": 3.1, "kinetic_energy_and_motion": "O 97%"}, {"frequency_cm-1": 415, "symmetry": "A", "allowed_in": "Raman and infrared", "gruneisen_parameter": 0.35, "slope_cm-1_per_GPa": 3.6, "kinetic_energy_and_motion": "O 68%, B 21%"}, {"frequency_cm-1": 504, "symmetry": "B", "allowed_in": "Raman and infrared", "gruneisen_parameter": 0.23, "slope_cm-1_per_GPa": 2.8, "kinetic_energy_and_motion": "O 78%, As 16%"}, {"frequency_cm-1": 614, "symmetry": "A", "allowed_in": "Raman and infrared", "gruneisen_parameter": 0.11, "slope_cm-1_per_GPa": 1.7, "kinetic_energy_and_motion": "O 84%"}, {"frequency_cm-1": 633, "symmetry": "B", "allowed_in": "Raman and infrared", "gruneisen_parameter": -0.19, "slope_cm-1_per_GPa": -2.9, "kinetic_energy_and_motion": "B 77%, O 22%"}, {"frequency_cm-1": 636, "symmetry": "A", "allowed_in": "Raman and infrared", "gruneisen_parameter": -0.27, "slope_cm-1_per_GPa": -4.2, "kinetic_energy_and_motion": "B 71%, O 29%"}, {"frequency_cm-1": 670, "symmetry": "B", "allowed_in": "Raman and infrared", "gruneisen_parameter": 0.17, "slope_cm-1_per_GPa": 2.8, "kinetic_energy_and_motion": "O 86%"}, {"frequency_cm-1": 708, "symmetry": "A", "allowed_in": "Raman and infrared", "gruneisen_parameter": 0.37, "slope_cm-1_per_GPa": 6.3, "kinetic_energy_and_motion": "O 81%, B 16%"}, {"frequency_cm-1": 722, "symmetry": "B", "allowed_in": "Raman and infrared", "gruneisen_parameter": 0.29, "slope_cm-1_per_GPa": 5.2, "kinetic_energy_and_motion": "O 54%, B 44%"}, {"frequency_cm-1": 734, "symmetry": "A", "allowed_in": "Raman and infrared", "gruneisen_parameter": 0.11, "slope_cm-1_per_GPa": 2.0, "kinetic_energy_and_motion": "O 72%, B 26%"}, {"frequency_cm-1": 814, "symmetry": "B", "allowed_in": "Raman and infrared", "gruneisen_parameter": 0.14, "slope_cm-1_per_GPa": 2.7, "kinetic_energy_and_motion": "B 53%, O 46%; stretches B–O"}, {"frequency_cm-1": 944, "symmetry": "A", "allowed_in": "Raman and infrared", "gruneisen_parameter": 0.37, "slope_cm-1_per_GPa": 8.6, "kinetic_energy_and_motion": "B 54%, O 46%; stretches B–O"}, {"frequency_cm-1": 955, "symmetry": "B", "allowed_in": "Raman and infrared", "gruneisen_parameter": 0.39, "slope_cm-1_per_GPa": 9.1, "kinetic_energy_and_motion": "O 62%, B 37%; stretches B–O"}, {"frequency_cm-1": 1088, "symmetry": "A", "allowed_in": "Raman and infrared", "gruneisen_parameter": 0.21, "slope_cm-1_per_GPa": 5.5, "kinetic_energy_and_motion": "O 87%; stretches B–O"}, {"frequency_cm-1": 1125, "symmetry": "B", "allowed_in": "Raman and infrared", "gruneisen_parameter": 0.26, "slope_cm-1_per_GPa": 7.0, "kinetic_energy_and_motion": "B 54%, O 46%; stretches B–O"}, {"frequency_cm-1": 1209, "symmetry": "B", "allowed_in": "Raman and infrared", "gruneisen_parameter": 0.36, "slope_cm-1_per_GPa": 10.5, "kinetic_energy_and_motion": "B 71%, O 29%; stretches B–O"}, {"frequency_cm-1": 1231, "symmetry": "A", "allowed_in": "Raman and infrared", "gruneisen_parameter": 0.28, "slope_cm-1_per_GPa": 8.3, "kinetic_energy_and_motion": "B 72%, O 28%; stretches B–O"}, {"frequency_cm-1": 1396, "symmetry": "B", "allowed_in": "Raman and infrared", "gruneisen_parameter": 0.1, "slope_cm-1_per_GPa": 3.4, "kinetic_energy_and_motion": "B 71%, O 29%; stretches B–O"}, {"frequency_cm-1": 1486, "symmetry": "A", "allowed_in": "Raman and infrared", "gruneisen_parameter": 0.12, "slope_cm-1_per_GPa": 4.5, "kinetic_energy_and_motion": "B 67%, O 33%; stretches B–O"}], "bulk_modulus_GPa": 41, "percent_change_of_axes_for_1_percent_of_volume": {"a": -0.3, "b": 1.09, "c": 0.23}}, "structure": {"cell": {"a": 6.969, "b": 5.096, "c": 6.286, "beta": 105.82}, "sites": [["B", "2a", 0, 0, 0], ["B", "4c", 0.2457, 0.8395, 0.797], ["As", "2b", 0, 0.2132, 0.5], ["O", "4c", 0.0913, 0.1767, 0.1933], ["O", "4c", 0.1522, 0.8361, 0.9561], ["O", "4c", 0.1929, 0.9848, 0.6058]], "relaxed_in": "r²SCAN", "starting_structure": "a calculated one from the Alexandria database"}, "ground_state": {"method": "r²SCAN", "program": "dft", "energy_above_hull_meV_per_atom": 8, "magnetic_order": "none"}, "notes_on_the_results": {"notes": ["A separate calculation of its harmonic spectrum, by frozen waves, found no imaginary mode at its own wavevectors."]}, "run_times": {"this_property": ["r²SCAN relaxation in a fixed cell, 9 runs (10 atoms, 405 k-points): from 11 s (2 steps) to 30 s (6 steps) on 16 vCPUs (AMD EPYC), summing to 2.9 min.", "r²SCAN DFPT Γ-point phonons with their ground state, 3 runs (10 atoms, 96 k-points): 12 to 21 s each on 16 vCPUs (Intel Xeon), summing to 54 s.", "Together these used 60 vCPU-minutes."]}}